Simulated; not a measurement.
{"formula": "Rb2PdSe16", "space_group": "P-4b2", "property": "effective masses", "method": {"name": "r²SCAN+rVV10 without spin–orbit coupling or phonons, as the bare bands' conductivity masses, averaged over each edge's carriers at 300 K", "program": "The DFT code and BoltzTraP2 26.3.1", "known_error": "In our tests against HSE06 with spin–orbit coupling, r²SCAN's mean masses were 8% off for the electrons of 12 semiconductors and 13% off for the holes of nine, which were mostly too light."}, "notes": ["A carrier's mass is the harmonic mean over directions.", "The distance to the next band is the least at one k-point, among the states within 0.1 eV of the edge.", "Spin–orbit coupling splits a degenerate valence top, and can make the holes' density-of-states mass lighter.", "Coordinates of k are in the reciprocal axes of the conventional cell.", "The remaining notes are on the crystal's structure and ground state.", "The gap in r²SCAN+rVV10 is typically 20 to 30% too narrow, by our tests."], "structure": {"cell": {"a": 12.687, "c": 6.873}, "sites": [["Rb", "2a", 0, 0, 0], ["Rb", "2d", 0, 0.5, 0.5], ["Pd", "2b", 0, 0, 0.5], ["Se", "8i", 0.0346, 0.1886, 0.4667], ["Se", "8i", 0.0777, 0.6923, 0.09], ["Se", "8i", 0.0813, 0.3062, 0.9079], ["Se", "8i", 0.2016, 0.7875, 0.6316]], "relaxed_in": "r²SCAN+rVV10", "starting_structure": "a calculated one from the Materials Project"}, "values": {"electron_mass_mₑ": 0.71, "electron_masses_by_direction_mₑ": {"in the ab plane": 0.61, "along c": 1.0}, "electron_density_of_states_mass_mₑ": 1.0, "effective_density_of_conduction_states_at_300_K_per_cm3": 2.5e+19, "conduction_bottom_at": "near k = (0.5, 0.5, 0.41)", "distance_to_the_next_conduction_band_eV": 0.0, "hole_mass_mₑ": 1.0, "hole_masses_by_direction_mₑ": {"in the ab plane": 0.76, "along c": 2.5}, "hole_density_of_states_mass_mₑ": 2.4, "effective_density_of_valence_states_at_300_K_per_cm3": 9.2e+19, "valence_top_at": "near k = (0, 0, 0.09)", "distance_to_the_next_valence_band_eV": 0.0}, "ground_state": {"method": "r²SCAN+rVV10", "program": "dft", "energy_above_hull_meV_per_atom": 0, "magnetic_order": "none"}, "notes_on_the_results": {"notes": ["Two bands meet at the valence top, to within 5 meV."]}, "run_times": {"this_property": ["r²SCAN+rVV10 single point with band energies, 7 runs (38 atoms, 8 k-points): from 15 s (bands at 12 k-points) to 9.1 min (bands at 320 k-points) on 16 vCPUs, summing to 21 min.", "BoltzTraP2, band interpolation and Boltzmann transport (38 atoms, 12 bands, 355 irreducible k-points): 5 s on 4 vCPUs (AMD EPYC).", "Together these used 5.5 vCPU-hours."]}}